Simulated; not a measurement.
{"formula": "Ca4(CN2)N2", "space_group": "Pnma", "property": "surface energy and band edges", "of": {"face": "(0 0 1)", "termination": "Ca, with N at 0.76 Å beneath it as cut"}, "method": {"name": "r²SCAN on a slab, with HSE06 for the band edges that are marked so", "program": "dft", "known_error": "In our tests on ten faces, ionisation energies were on average 0.4 eV off in HSE06 and 0.8 in r²SCAN, and up to 1.1 and 1.7 too low (MgO), and seven faces' affinities 0.3 and 0.4 eV off on average, and up to 0.9 and 1.2; the surface energy is untested."}, "notes": ["The band edges are the crystal's own, and leave out the face's states in the gap.", "The cut breaks 14.8 Ca–N (2.41 to 2.74 Å) and 9.9 Ca–C (2.98 Å) bonds per nm², besides 4.9 Ca–N (3.27 Å) contacts, for the two new faces together.", "The slab is bare and stoichiometric. A learned potential (PET-OMat) chose its cut and starting positions, from which r²SCAN relaxed it, with its middle held. A reconstruction may have been missed.", "The remaining notes are on the crystal's structure and ground state.", "The gap in r²SCAN is typically 20 to 30% too narrow, by our tests."], "values": {"surface_energy_J_per_m2": 0.77, "ionisation_energy_eV": 2.03, "electron_affinity_eV": -0.12, "ionisation_energy_hse06_eV": 2.3, "electron_affinity_hse06_eV": -0.49, "gap_at_face_eV": 0.17, "empty_surface_states_below_conduction_bottom_eV": 1.98, "tensile_surface_stress_averaged_over_directions_N_per_m": 0.0, "outer_atoms_move_out_from_slab_middle_A": {"Ca": -0.07}}, "structure": {"cell": {"a": 11.414, "b": 3.555, "c": 13.841}, "sites": [["Ca", "4c", 0.1133, 0.25, 0.1718], ["Ca", "4c", 0.1403, 0.25, 0.7605], ["Ca", "4c", 0.3764, 0.25, 0.8845], ["Ca", "4c", 0.3797, 0.25, 0.46], ["C", "4c", 0.3603, 0.25, 0.0873], ["N", "4c", 0.2332, 0.25, 0.3154], ["N", "4c", 0.2672, 0.25, 0.0423], ["N", "4c", 0.4543, 0.25, 0.1318], ["N", "4c", 0.5003, 0.25, 0.6167]], "relaxed_in": "r²SCAN", "starting_structure": "a calculated one from the Materials Project", "slab": {"atoms": 72, "thickness_A": 27.7, "surface_cell": {"a": 3.56, "b": 11.41, "gamma": 90.0}}}, "ground_state": {"method": "r²SCAN", "program": "dft", "energy_above_hull_meV_per_atom": 0, "magnetic_order": "none"}, "run_times": {"this_property": ["The learned potential PET-OMat, first guess at the structure, which DFT may not use (36 atoms): 13 s on 4 vCPUs (AMD EPYC).", "The learned potential PET-OMat, screening and relaxations of candidate slabs, 4 runs: from 1.8 min (at most 128 atoms, 1 face) to 21 min (at most 200 atoms, 6 faces) on 16 vCPUs, summing to 42 min.", "r²SCAN relaxation in a fixed cell (36 atoms, 10 k-points, cell with vacuum, 7 steps): 80 s on 4 vCPUs (Intel Xeon 6975P-C).", "r²SCAN relaxation in a fixed cell, 6 runs (cell with vacuum): from 44 s (72 atoms, 5 k-points, 9 steps) to 6.2 min (108 atoms, 22 k-points, 7 steps) on 16 vCPUs (AMD EPYC), summing to 14 min.", "r²SCAN single point, 3 runs (36 atoms): from 38 s (10 k-points, cell with vacuum) to 91 s (24 k-points, cell with vacuum) on 4 vCPUs, summing to 3.1 min.", "r²SCAN single point, 9 runs: from 12 s (36 atoms, 72 k-points) to 8.7 min (108 atoms, 48 k-points, cell with vacuum) on 16 vCPUs (AMD EPYC), summing to 18 min.", "r²SCAN single point with band energies, 3 runs (cell with vacuum): from 2.0 min (72 atoms, 24 k-points, bands at 23 k-points) to 13 min (108 atoms, 48 k-points, bands at 17 k-points) on 16 vCPUs (AMD EPYC), summing to 18 min.", "r²SCAN single point with band energies, 2 runs (36 atoms, bands at 1 k-point): 19 s (12 k-points) and 25 s (24 k-points) on 4 vCPUs (AMD EPYC).", "HSE06 single point with band energies (36 atoms, 24 k-points, bands at 1 k-point): 42 s on 32 vCPUs (AMD EPYC).", "HSE06 single point, 3 runs (cell with vacuum): from 79 s (36 atoms, 10 k-points) to 6.3 min (72 atoms, 6 k-points) on 16 vCPUs (AMD EPYC), summing to 10 min.", "Together these used 28 vCPU-hours.", "These runs were for 3 cuts of its faces together."]}}